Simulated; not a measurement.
{"formula": "CoSnSb", "space_group": "Pmn2_1", "property": "Mössbauer parameters", "of": {"nucleus": "121Sb"}, "method": {"name": "r²SCAN", "program": "dft", "known_error": "In our tests its isomer shifts missed 16 measured ones by 0.5 mm/s on average, and its quadrupole couplings missed 83 measured ones of various elements, three of them Sb's, by 10% in the median."}, "notes": ["The parameters are for atoms at rest. Velocities are for the γ ray of 37.13 keV. The coupling is eQVzz, for the ground level's tabulated quadrupole moment Q of −543 mb (Stone, IAEA, INDC(NDS)-0833, 2021).", "The hyperfine field rests on the calculated magnetic order, leaves out its orbital and dipolar parts, and isn't given as a value. At Sb in Pd₂MnSb it was 15% too large (Phys. Rev. C 13, OSTI 7362589).", "The isomer shift is against InSb, from the density at the nucleus by a straight line that is fitted to the measured shifts of 16 sites. In our tests that line put InSb itself at +0.47 mm/s, and not at zero. How well it ranks similar crystals hasn't been tested.", "Spin–orbit coupling is left out, which can move the gradients at and beside Sn and Sb. In our tests it moved some heavy elements' by next to nothing, and Bi's in Bi₂Se₃ by over half.", "The gradients are those of the magnetic state, whose order, uneven filling of the orbitals or slight distortion can give a site a gradient or an asymmetry that the structure's symmetry forbids.", "A range runs over a site's atoms, which the magnetic state makes differ.", "The remaining notes are on the crystal's structure and ground state.", "r²SCAN puts the magnetic metals Cr, Fe and Co too low in energy beside many of their compounds, so one that has been made can seem unstable, most of all where that element is among its competing phases. r²SCAN puts grey tin, the reference for Sn, about 0.1 eV per atom too far below white tin, the metal (against the real difference in Mehl et al., arXiv:2010.07168). So a metal's formation energy can be about 0.1 eV too high for each Sn atom, as our fit to measured intermetallics also finds, with a wide scatter. That changes its energy above the hull only where elemental Sn is a competing phase.", "r²SCAN can give a metal moments that are too large, or that the real one lacks, and can choose the wrong order."], "values": {"sites": {"Sb": {"isomer_shift_mm_per_s": -0.51, "quadrupole_coupling_mm_per_s": 8.81, "Vzz_1e21_V_per_m2": -20.1, "asymmetry": {"from": 0.55, "to": 0.57}, "Vzz_axis": "at 40° to its shortest bond (to Co)", "contact_hyperfine_field_T": null}}}, "structure": {"cell": {"a": 3.181, "b": 5.94, "c": 6.396}, "sites": [["Co", "2a", 0, 0.2374, 0], ["Sn", "2a", 0, 0.4516, 0.3553], ["Sb", "2a", 0, 0.0572, 0.6381]], "relaxed_in": "r²SCAN", "starting_structure": "a calculated one from the Alexandria database"}, "ground_state": {"method": "r²SCAN", "program": "dft", "energy_above_hull_meV_per_atom": 100, "magnetic_order": "antiferromagnetic"}, "notes_on_the_results": {"notes": ["At Sb the calculation gives a contact hyperfine field of size 3.5 to 10.7 T.", "By Löwdin's projections, Sb's valence shell holds 1.69 s and 3.32 p electrons, of which the p orbital along the axis of Vzz holds 1.23 electrons, and the two across it 1.04 each on average. These counts move charge from anions to cations, so they compare only between sites with like neighbours, and to about 0.03 electron. In our tests an imbalance of under 0.2 electron followed the gradient poorly. In a few test crystals an s electron was worth about −19 mm/s of shift, and a p electron +1."]}, "run_times": {"this_property": ["r²SCAN single point with electric field gradients, 2 runs (12 atoms, spin-polarised): 2.1 min (360 k-points) and 3.4 min (768 k-points) on 16 vCPUs (Intel Xeon).", "r²SCAN single point (12 atoms, 360 k-points, spin-polarised): 89 s on 16 vCPUs (Intel Xeon).", "Together these used 1.9 vCPU-hours."]}}